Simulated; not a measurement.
{"formula": "Bi2OSe2", "space_group": "Cmc2_1", "property": "band gap", "method": {"name": "HSE06, without phonons or spin–orbit coupling, but for the values that name the coupling", "program": "dft", "known_error": "In our tests on 56 compounds of Tl, Pb or Bi, HSE06 without spin–orbit coupling missed the measured gap by 0.5 eV on average, and was usually too wide."}, "notes": ["HSE06's band edges were sought on its k-mesh, at points where the ground state's bands lie at or near their edges, and where its own levels pointed to a narrower gap. So a place that symmetry doesn't fix is usually taken from those bands, and is only rough.", "The change that spin–orbit coupling makes to the gap is from HSE06 made self-consistent with it.", "The gap with the coupling is the one to compare with measurement.", "In our tests on 16 gaps under 4 eV, HSE06 with the coupling was 0.2 eV narrower than measured on average, and it can be 1 eV narrower in an ionic crystal.", "Coordinates of k are in the reciprocal axes of the conventional cell."], "caution": "The crystal's structure or ground state is in some doubt; see the notes after the results.", "structure": {"cell": {"a": 3.993, "b": 15.716, "c": 7.801}, "sites": [["Bi", "4a", 0, 0.0568, 0], ["Bi", "4a", 0, 0.3316, 0.1551], ["O", "4a", 0, 0.1012, 0.7345], ["Se", "4a", 0, 0.2946, 0.5158], ["Se", "4a", 0, 0.4493, 0.8673]], "relaxed_in": "r²SCAN+rVV10", "starting_structure": "a calculated one from the Alexandria database"}, "values": {"band_gap_eV": 1.59, "gap_type": "indirect", "valence_top_at": "near k = (0.35, 1, 0)", "conduction_bottom_at": "near k = (0, 0.59, 0)", "least_direct_gap_eV": 1.69, "least_direct_gap_at": "near k = (0.37, 1, 0)", "band_gap_with_spin_orbit_eV": 0.79, "least_direct_gap_with_spin_orbit_eV": 1.09}, "ground_state": {"method": "r²SCAN+rVV10", "program": "dft", "energy_above_hull_meV_per_atom": 70, "band_gap_eV": 1.32, "band_gap_with_spin_orbit_eV": 0.58, "magnetic_order": "none"}, "notes_on_the_results": {"notes": ["The remaining notes are on the crystal's structure and ground state.", "Another structure of this formula, one from the Materials Project in space group P4/nmm, lies 37 meV per atom below the crystal."]}, "run_times": {"this_property": ["HSE06 single point with band energies, 2 runs (10 atoms): 25 s (36 k-points, bands at 3 k-points) and 69 s (80 k-points, bands at 6 k-points) on 16 vCPUs (AMD EPYC).", "HSE06+SOC single point with band energies (10 atoms, 36 k-points, bands at 3 k-points): 2.2 min on 32 vCPUs (AMD EPYC).", "Together these used 97 vCPU-minutes."]}}